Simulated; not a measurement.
{"series": "Core levels of the products of the adsorption of GeH4 on bare oxides", "what_changes": "the oxide", "about": "These values are gathered from the members' own records, and the series may have further members that aren't given here. A pair of members is compared in the methods that have both. The methods disagree on it if two put it in opposite orders, each by more than any stated margin, and it's otherwise too close to tell if one is within that margin. Signs are counted likewise. A percentage is null where the mean size is within the margin. Agreement between methods doesn't show that they're right.", "quantities": [{"quantity": "Ge 3d5/2 binding energy from the clean face's vacuum level, in eV", "methods_and_checks": ["Plane-wave PAW DFT in VASP 6.6.1, as the difference of total energies with and without a core hole, corrected on a surface for the hole's periodic images. Each functional takes the same structure, which r²SCAN+rVV10 in our DFT code relaxed, mostly from a learned potential's proposal. Each element's binding energies are tied to one measured line, so the functionals' agreement on their size shows little, and it's their changes between members that test them. The runs have a frozen core, and on our test molecules r²SCAN's 2p shifts of Al, Si, P and S were on average 6 to 7% larger than all-electron PySCF's, by up to 0.6 eV, and some metals' were off by as large a share or more. A small shift whose initial- and final-state parts nearly cancel can be off by a larger one. A member with unlike atoms of an element gives the sort that its note names. Unless the quantity names an element, that atom can be of another element from one member to the next, as the one that binds comes first. Outside metals each face has its own zero, its vacuum level, so a change of binding energy between faces includes that of their potentials, and spectra wouldn't show it as it stands. Members can differ in their site and coverage, and their own records have the known errors."], "members": [{"member": "bare wurtzite ZnO(10-10)", "note": "3d5/2 of Ge in GeH3, bonded to 3 H, and to O of the surface; its sort is unchecked against measurements", "r²SCAN": 36.51, "HSE06": 36.61, "PBEsol": 36.39}, {"member": "bare β-Ga₂O₃(010)", "note": "3d5/2 of Ge in GeH3, bonded to 3 H, and to O of the surface; its sort is unchecked against measurements", "r²SCAN": 36.99, "HSE06": 37.05, "PBEsol": 36.88}], "agreement": {"margin": 0.1, "all methods": {"on_each_member's_sign": {"agree": 2, "disagree": 0}, "on_each_pair's_order": {"agree": 1, "disagree": 0}}, "HSE06 against r²SCAN": {"on_each_member's_sign": {"agree": 2, "disagree": 0}, "on_each_pair's_order": {"agree": 1, "disagree": 0}, "mean_difference": 0.08, "mean_absolute_difference_as_percent_of_the_mean_size": 0.2, "mean_absolute_difference_in_changes_between_members_as_percent_of_their_mean_size": 8.3}, "PBEsol against r²SCAN": {"on_each_member's_sign": {"agree": 2, "disagree": 0}, "on_each_pair's_order": {"agree": 1, "disagree": 0}, "mean_difference": -0.115, "mean_absolute_difference_as_percent_of_the_mean_size": 0.3, "mean_absolute_difference_in_changes_between_members_as_percent_of_their_mean_size": 2.1}}}, {"quantity": "shift from free GeH4's Ge bonded to 4 H, in eV", "methods_and_checks": ["Plane-wave PAW DFT in VASP 6.6.1, as the difference of total energies with and without a core hole, corrected on a surface for the hole's periodic images. Each functional takes the same structure, which r²SCAN+rVV10 in our DFT code relaxed, mostly from a learned potential's proposal. Each element's binding energies are tied to one measured line, so the functionals' agreement on their size shows little, and it's their changes between members that test them. The runs have a frozen core, and on our test molecules r²SCAN's 2p shifts of Al, Si, P and S were on average 6 to 7% larger than all-electron PySCF's, by up to 0.6 eV, and some metals' were off by as large a share or more. A small shift whose initial- and final-state parts nearly cancel can be off by a larger one. A member with unlike atoms of an element gives the sort that its note names. Unless the quantity names an element, that atom can be of another element from one member to the next, as the one that binds comes first. Outside metals each face has its own zero, its vacuum level, so a change of binding energy between faces includes that of their potentials, and spectra wouldn't show it as it stands. Members can differ in their site and coverage, and their own records have the known errors."], "members": [{"member": "bare wurtzite ZnO(10-10)", "note": "3d5/2 of Ge in GeH3, bonded to 3 H, and to O of the surface; counted from free GeH4's Ge bonded to 4 H; its sort is unchecked against measurements", "r²SCAN": -0.34, "HSE06": -0.24, "PBEsol": -0.46}, {"member": "bare β-Ga₂O₃(010)", "note": "3d5/2 of Ge in GeH3, bonded to 3 H, and to O of the surface; counted from free GeH4's Ge bonded to 4 H; its sort is unchecked against measurements", "r²SCAN": 0.14, "HSE06": 0.2, "PBEsol": 0.03}], "agreement": {"margin": 0.1, "all methods": {"on_each_member's_sign": {"agree": 1, "disagree": 0, "too_close_to_tell": 1}, "on_each_pair's_order": {"agree": 1, "disagree": 0}}, "HSE06 against r²SCAN": {"on_each_member's_sign": {"agree": 2, "disagree": 0}, "on_each_pair's_order": {"agree": 1, "disagree": 0}, "mean_difference": 0.08, "mean_absolute_difference_as_percent_of_the_mean_size": 33.3, "mean_absolute_difference_in_changes_between_members_as_percent_of_their_mean_size": 8.3}, "PBEsol against r²SCAN": {"on_each_member's_sign": {"agree": 1, "disagree": 0, "too_close_to_tell": 1}, "on_each_pair's_order": {"agree": 1, "disagree": 0}, "mean_difference": -0.115, "mean_absolute_difference_as_percent_of_the_mean_size": 47.9, "mean_absolute_difference_in_changes_between_members_as_percent_of_their_mean_size": 2.1}}}, {"quantity": "shift from the substrate's own line, of a surface atom that the species has changed, in eV", "methods_and_checks": ["Plane-wave PAW DFT in VASP 6.6.1, as the difference of total energies with and without a core hole, corrected on a surface for the hole's periodic images. Each functional takes the same structure, which r²SCAN+rVV10 in our DFT code relaxed, mostly from a learned potential's proposal. Each element's binding energies are tied to one measured line, so the functionals' agreement on their size shows little, and it's their changes between members that test them. The runs have a frozen core, and on our test molecules r²SCAN's 2p shifts of Al, Si, P and S were on average 6 to 7% larger than all-electron PySCF's, by up to 0.6 eV, and some metals' were off by as large a share or more. A small shift whose initial- and final-state parts nearly cancel can be off by a larger one. A member with unlike atoms of an element gives the sort that its note names. Unless the quantity names an element, that atom can be of another element from one member to the next, as the one that binds comes first. Outside metals each face has its own zero, its vacuum level, so a change of binding energy between faces includes that of their potentials, and spectra wouldn't show it as it stands. Members can differ in their site and coverage, and their own records have the known errors."], "members": [{"member": "bare wurtzite ZnO(10-10)", "note": "1s of surface O bonded to 3 Zn, and to Ge of the species; its sort is unchecked against measurements", "r²SCAN": 0.88, "HSE06": 0.91, "PBEsol": 0.83}, {"member": "bare β-Ga₂O₃(010)", "note": "1s of surface O bonded to 2 Ga, and to Ge of the species; its sort is unchecked against measurements", "r²SCAN": 0.73, "HSE06": 0.73, "PBEsol": 0.71}], "agreement": {"margin": 0.1, "all methods": {"on_each_member's_sign": {"agree": 2, "disagree": 0}, "on_each_pair's_order": {"agree": 1, "disagree": 0}}, "HSE06 against r²SCAN": {"on_each_member's_sign": {"agree": 2, "disagree": 0}, "on_each_pair's_order": {"agree": 1, "disagree": 0}, "mean_difference": 0.015, "mean_absolute_difference_as_percent_of_the_mean_size": 1.9, "mean_absolute_difference_in_changes_between_members_as_percent_of_their_mean_size": 20.0}, "PBEsol against r²SCAN": {"on_each_member's_sign": {"agree": 2, "disagree": 0}, "on_each_pair's_order": {"agree": 1, "disagree": 0}, "mean_difference": -0.035, "mean_absolute_difference_as_percent_of_the_mean_size": 4.3, "mean_absolute_difference_in_changes_between_members_as_percent_of_their_mean_size": 20.0}}}]}